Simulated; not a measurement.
{"formula": "CuI", "space_group": "P-3m1", "property": "relaxed structure and formation energy", "method": {"name": "r²SCAN+rVV10", "program": "our DFT code", "known_error": "On layered crystals in our tests, it missed measured formation enthalpies by 0.08 eV per atom and volumes by 1.9% on average. Its competing phases and elements may have used any of our builds. Put on one zero, their energies agreed within 0.13 meV per atom in nine of ten, but about one magnetic run in fifty ended in another state."}, "notes": ["A learned potential took the relaxation's first steps, and DFT finished it. No distortion of lower symmetry was looked for, except any that an order of spins or orbitals brings, so the crystal may be unstable against one.", "The values with spin–orbit coupling rest on a further run, with no atom moved. All the others leave it out. In our tests on six compounds, our DFT code and VASP differed by 0.01 eV per atom on average in the coupling's effect on the formation energy.", "The hull is built from a list of measured and predicted phases of these elements, in the same method. Most of those were relaxed by a learned potential and then loosely by DFT, which in a few left the potential's cell as it was.", "In our tests the cohesive energies of 22 transition metals missed by 0.4 eV per atom on average, and a compound carries its elements' errors in proportion.", "The formation energy is relative to fcc Cu and solid I₂.", "The relaxed crystal is itself among the listed phases, one from the Materials Project.", "r²SCAN binds monovalent Cu in halides too weakly against divalent Cu and the metal, by 0.3 to 0.5 eV for each Cu atom in our tests against measurement. So it makes the real CuCl, CuBr and CuI unstable, and halides with less Cu too stable.", "r²SCAN+rVV10 puts Cu's and Ag's filled d levels too high, so such a compound's gap is typically 1 to 2 eV too narrow, and can close.", "With spin–orbit coupling a gap in r²SCAN+rVV10 is usually too narrow, so it needn't be nearer the real one than the gap without."], "structure": {"cell": {"a": 4.095, "c": 7.211}, "sites": [["Cu", "2d", "1/3", "2/3", 0.0927], ["I", "2d", "1/3", "2/3", 0.7356]], "relaxed_in": "r²SCAN+rVV10", "before_relaxation": {"source": "a calculated one from the Open Quantum Materials Database", "space_group": "P-3m1", "cell": {"a": 4.201, "c": 7.257}, "sites": [["Cu", "2d", "1/3", "2/3", 0.1033], ["I", "2d", "1/3", "2/3", 0.7402]]}}, "values": {"formation_energy_eV_per_atom": -0.18, "energy_above_hull_meV_per_atom": 13, "cohesive_energy_eV_per_atom": 2.97, "band_gap_eV": 2.09, "gap_is_direct": true, "least_direct_gap_eV": 2.09, "density_g_per_cm3": 6.04, "volume_Å3_per_atom": 26.18, "magnetic_order": "none", "formation_energy_with_spin_orbit_eV_per_atom": -0.166, "band_gap_with_spin_orbit_eV": 1.86, "least_direct_gap_with_spin_orbit_eV": 1.86, "dimensions_of_bonding": 2, "is_polar": false, "nearest_neighbours_Å": {"Cu–I": 2.58}, "neighbours": {"Cu": "4 I (1 at 2.58 and 3 at 2.67 Å) and 3 Cu at 2.72 Å [CuI₄ tetrahedron, angles 100 to 118°]", "I": "4 Cu (1 at 2.58 and 3 at 2.67 Å)"}, "lowest_mixture_of_other_formulas": [{"formula": "Cu4I5", "space_group": "I-4", "share_of_atoms": 0.9, "formation_energy_eV_per_atom": -0.215, "structure_is_from": "OQMD"}, {"formula": "Cu", "share_of_atoms": 0.1}], "energy_above_that_mixture_meV_per_atom": 13}, "measured": ["Measured on CuI (F-43m): band gap 2.95 eV (298 K).", "Measured on CuI (sphalerite, F-43m): band gap 3.06 eV (298 K).", "Measured on CuI (F-43m): band gap 3.0 eV.", "Measured on CuI (F-43m): band gap 2.95 eV.", "Measured on CuI (γ, F-43m): band gap 3.1 eV (direct).", "Measured on CuI (F-43m): band gap 3.0 eV (approximate).", "Measured on CuI (F-43m): cohesive energy 2.65 eV per atom.", "Measured on CuI (F-43m): cohesive energy 123 kcal/mol, or 2.67 eV per atom (four-coordinate structure).", "Measured on CuI (F-43m): cohesive energy 2.71 eV per atom (thermochemical cycle).", "Measured on CuI (F-43m): density 5.63 g/cm³ (298 K).", "Measured on CuI (F-43m): density 5.65 g/cm³ (298 K).", "Measured on CuI (F-43m): formation enthalpy -16.9 kcal/mol (from solid iodine).", "Measured on CuI (marshite, F-43m): formation enthalpy -67.8 kJ/mol (298 K).", "Measured on CuI (F-43m): volume 29.08 Å³/atom (diffraction).", "Measured on CuI (F-43m): volume 27.74 Å³/atom (diffraction)."], "notes_on_the_results": {"notes": ["Through its 4 I, Cu shares edges with 3 Cu, and corners with 6 Cu (Cu–I–Cu 100°).", "The strongest bonds, judged by their lengths, form layers, and the shortest contact between those is I–I at 4.14 Å.", "Another structure of this formula, one from the Materials Project in space group P3m1, is level with the crystal, and has nearly the same volume.", "No moments survive from a start with parallel spins.", "The band gap is direct, at Γ."]}, "run_times": {"relaxation_and_ground_state": ["Our DFT code, r²SCAN+rVV10 single point, 2 runs (4 atoms): 5 s (75 k-points) and 6 s (108 k-points, spin-polarised) on 4 vCPUs (AMD EPYC).", "Our DFT code, r²SCAN+rVV10 relaxation, 2 runs (4 atoms): 8 s (108 k-points, 7 steps) and 10 s (405 k-points, 4 steps) on 4 vCPUs (AMD EPYC).", "Our DFT code, r²SCAN+rVV10 single point with band energies, 2 runs (4 atoms, 144 k-points): 6 s (bands at 3 k-points) and 7 s (bands at 69 k-points) on 4 vCPUs (AMD EPYC).", "Our DFT code, r²SCAN+rVV10+SOC single point with band energies (4 atoms, 75 k-points, bands at 9 k-points): 9 s on 4 vCPUs (AMD EPYC).", "Our DFT code, r²SCAN+rVV10+SOC single point with band energies (4 atoms, 75 k-points, with a search for the band edges over many further k-points): 6 s on 16 vCPUs (AMD EPYC).", "Together these used 5.0 vCPU-minutes."]}}